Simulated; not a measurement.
{"formula": "AgZn2InTe4", "space_group": "I-42m", "property": "point defect", "of": {"defect": "F on Te's site"}, "method": {"name": "HSE06 supercell at one k-point, with the atoms held where r²SCAN+rVV10 left them after a search in PBEsol, and corrected for its size", "program": "VASP 6.6.1, with our DFT code for the band gap and the permittivities, and pydefect 0.10.1 for the correction"}, "notes": ["Charges from +1 to −1 were calculated, in a supercell of 48 atoms whose images lie 11.7 Å apart. There, at one mean-value k-point, away from Γ, VASP relaxed eleven defect structures with PBEsol, and then, with r²SCAN+rVV10, the best at each charge that the defect held. A relaxation stops, often at its first step in the second functional, once it is predicted to gain under 4 meV more in the first or 8 meV in the second, and that gain is counted. One that runs out of steps may have up to 50 meV left. The size correction (after Kumagai and Oba) uses a static permittivity of 11.1 to 11.4 by axis.", "Only the nearest neighbours are listed, so longer bonds may be left out.", "The remaining notes are on the crystal's structure and ground state.", "r²SCAN+rVV10 puts Cu's and Ag's filled d levels too high, so such a compound's gap is typically 0.6 to 1.1 eV too narrow, and can close.", "With spin–orbit coupling a gap in r²SCAN+rVV10 is usually too narrow, so it needn't be nearer the real one than the gap without."], "values": {"host_band_gap_eV": 1.53, "stable_charges": [1, -1], "transition_levels": [{"charges": "+1/-1", "above_valence_band_eV": 0.92, "below_conduction_band_eV": 0.61}]}, "structure": {"cell": {"a": 6.259, "c": 12.526}, "sites": [["Ag", "2a", 0, 0, 0], ["Zn", "4d", 0, 0.5, 0.25], ["In", "2b", 0, 0, 0.5], ["Te", "8i", 0.2472, 0.2472, 0.1335]], "relaxed_in": "r²SCAN+rVV10", "starting_structure": "a calculated one from the Materials Project"}, "ground_state": {"method": "r²SCAN+rVV10", "program": "our DFT code", "energy_above_hull_meV_per_atom": 10, "magnetic_order": "none"}, "notes_on_the_results": {"notes": ["VASP then ran HSE06 on three of the defect's structures and on the perfect cell, with the atoms held. Those are the states that were stable in r²SCAN or might become so, and the hybrid hasn't tested any other charge. The valence-band top is the perfect cell's highest level, moved by r²SCAN's step from its k-point to the true top, and the gap of 1.5 eV is HSE06's by our DFT code. These values leave out spin–orbit coupling, which narrows the ground state's gap by 0.24 eV.", "As the Fermi level rises through the gap, the defect's charge goes from +1 to −1. (+1/−1) lies 0.92 eV above the valence-band top and 0.61 eV below the conduction-band bottom. It takes more than one electron at once (negative U), and there the charge 0 lies 0.40 eV higher.", "Counting from the valence-band top, the study from r²SCAN+rVV10's energies, in the same gap, has (+1/−1) at 0.71 eV.", "At a charge of +1, it has 1 Zn at 2.02 Å and 1 In at 2.17 Å, where Te had 2 Zn at 2.65 Å, 1 Ag at 2.75 Å and 1 In at 2.79 Å (of which 1 Ag is now 3.76 Å away and 1 Zn is now 4.19 Å away), and lies 1.1 Å off the site, and one Zn atom has moved 0.7 Å away from the defect's site. At a charge of −1, it has 2 Zn at 2.04 Å and 1 In at 2.90 Å, where Te had 2 Zn at 2.65 Å, 1 Ag at 2.75 Å and 1 In at 2.79 Å (of which 1 Ag is now 3.37 Å away), and lies 1.2 Å off the site, and one In atom has moved 1.1 Å towards the defect's site."], "on_the_method": {"known_error": "Twenty donors' levels were 0.13 eV from measured ones on average, but the eight deeper than 0.1 eV were 0.3 off and the worst 1.2."}}, "run_times": {"this_property": ["Our DFT code, r²SCAN single point, 2 runs (8 atoms): 7 s (36 k-points) and 28 s (147 k-points) on 4 vCPUs.", "Our DFT code, r²SCAN single point with band energies, 2 runs (8 atoms, 36 k-points): 11 s (bands at 10 k-points) and 14 s (bands at 39 k-points) on 4 vCPUs (Intel Xeon 6975P-C).", "Our DFT code, HSE06 single point with band energies (8 atoms, 75 k-points, bands at 3 k-points): 88 s on 16 vCPUs (AMD EPYC).", "Our DFT code, r²SCAN single point with band energies (8 atoms, 75 k-points, bands at 4 k-points): 11 s on 4 vCPUs (AMD EPYC).", "Our DFT code, r²SCAN DFPT Γ-point phonons, permittivity and Born charges with their ground state (8 atoms, 5×5×5 k-mesh, 7×7×7 k-mesh for the density and further k-points of its own for the field's response): 1.7 min on 16 vCPUs (AMD EPYC).", "pydefect, finite-size charge corrections, 12 runs: 1 to 3 s each on 4 vCPUs (AMD EPYC), summing to 28 s.", "Its runs, timed or not, include those on the perfect crystal, and the semilocal search for the defect's structures."]}}